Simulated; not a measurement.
{"formula": "YNiSi2", "space_group": "R-3m", "property": "orbital make-up of the electronic states", "method": {"name": "r²SCAN, with Löwdin's projections of the states", "program": "our DFT code", "known_error": "In our tests on 61 crystals, our DFT code and VASP agreed within 0.05 eV on a centre and 1 point on a share nine times in ten, but another choice of orbitals often changes a share by 10 to 60% of itself, and typically moves a centre by 0.1 eV, or by 0.3 for an early metal's d and 0.7 for a metal's p."}, "notes": ["Our DFT code projects the states on free atoms' orbitals, made orthogonal by Löwdin's method, and our own script averages over energy, so counts and shares are approximate.", "A shell's centre is the mean energy of the middle 80% of its filled states, over all its element's atoms, and its marks are the means around their 10% and 90% points. Its count includes its share of the bonds, so a formally empty shell has one too.", "Energies are from the Fermi level, and states are counted down to −12 eV, or −17 for Y 4d and Si 3p. A shell may have gaps between its marks, so its centre is a mean and needn't be a level. Weight in a distant band can pull a mark far out, and the centre too.", "Densities of states are of both spins, and are converged to about 5%, except beside narrow peaks and in dips. Those at the Fermi level are averaged over about 0.1 eV, so beside a steep edge they take in its tail.", "The rest of the states lies in shells that aren't named, such as most elements' outer s, or in no orbital, as between the atoms. Most metals' empty p shells aren't projected on, so their neighbours' counts and shares take in part of that weight.", "The d shell of Y is wide enough to take in part of the neighbours' states, so its weight in the filled states and at the Fermi level can be too high."], "values": {"filled_shells": {"Y 4d": {"electrons_per_atom": 2.3, "centre_eV": -2.71, "lower_mark_eV": -7.8, "upper_mark_eV": -0.5}, "Ni 3d": {"electrons_per_atom": 8.9, "centre_eV": -2.91, "lower_mark_eV": -4.8, "upper_mark_eV": -1.4}, "Si 3p": {"electrons_per_atom": 3.0, "centre_eV": -4.15, "lower_mark_eV": -8.5, "upper_mark_eV": -1.2}}, "states_at_the_fermi_level_per_eV_per_atom": 0.3, "mean_states_per_eV_per_atom_in_ranges_from_the_fermi_level": {"−1.5 to 0 eV": 0.44, "−0.3 to 0 eV": 0.29, "0 to 0.3 eV": 0.31, "0 to 1.5 eV": 0.28}, "shares_at_the_fermi_level_percent": {"Y 4d": 45, "Si 3p": 26, "Ni 3d": 20, "the rest": 9}, "states_at_the_fermi_level_per_eV_per_atom_of_its_element": {"Y 4d": 0.55, "Ni 3d": 0.24, "Si 3p": 0.16}}, "structure": {"cell": {"a": 3.858, "c": 15.299}, "sites": [["Y", "3a", 0, 0, 0], ["Ni", "3b", 0, 0, 0.5], ["Si", "6c", 0, 0, 0.2097]], "relaxed_in": "r²SCAN", "starting_structure": "a calculated one from the Alexandria database"}, "ground_state": {"method": "r²SCAN", "program": "our DFT code", "energy_above_hull_meV_per_atom": 69, "magnetic_order": "none"}, "notes_on_the_results": {"notes": ["Within 1.5 eV of the Fermi level the density of states, per eV and atom and averaged over about 0.1 eV, is highest (0.82) at the lower end of that range. Within 1.5 eV of the Fermi level it is lowest (0.14) at +0.90 eV.", "The remaining notes are on the crystal's structure and ground state.", "The crystal lies 69 meV per atom above another structure of this formula, one from the Materials Project in space group Cmcm."]}, "run_times": {"this_property": ["Our DFT code, r²SCAN single point with density of states (4 atoms, 11×11×11 k-mesh, 20×20×20 k-mesh for the density of states): 16 s on 16 vCPUs (Intel Xeon)."]}}